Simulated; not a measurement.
{"formula": "CaCl2", "space_group": "P4_2/mnm", "property": "relaxed structure and ground state", "method": {"name": "revPBE", "program": "dft", "in_general": "The crystal is relaxed with density functional theory in a plane-wave PAW code, using revPBE, a GGA functional, with spin. DFT starts from a learned potential's guess (PET-MAD or PET-OMat) where that lies near the starting structure, and from the starting structure too where the guess goes far. A few collinear magnetic orders are tried wherever a moment survives, and the relaxation keeps the starting symmetry unless such an order lowers it. All this is at 0 K, for perfectly ordered crystals, without zero-point energy, spin–orbit coupling, a Hubbard U or long-range dispersion forces."}, "structure": {"cell": {"a": 6.564, "c": 4.249}, "sites": [["Ca", "2a", 0, 0, 0], ["Cl", "4f", 0.3045, 0.3045, 0]], "relaxed_in": "revPBE", "starting_structure": "a measured one from the Crystallography Open Database", "before_relaxation": {"space_group": "Pnnm", "cell": {"a": 6.24, "b": 6.43, "c": 4.2}, "sites": [["Ca", "2a", 0, 0, 0], ["Cl", "4g", 0.275, 0.325, 0]]}}, "values": {"volume_Å3_per_atom": 30.51, "density_g_per_cm3": 2.01, "formation_energy_eV_per_atom": -2.366, "band_gap_eV": 5.44, "least_direct_gap_eV": 5.44, "magnetic_order": "none"}, "measured": ["Measured at an unlisted temperature, in space group Pnnm: a = 6.240 Å, b = 6.430 Å and c = 4.200 Å (Zeitschrift für Kristallographie 90, 374, 1935; COD 1011280). Cells that old were often given in kX units, and so may be 0.2% too short. The relaxed volume is 8.6% larger. The relaxed crystal is more symmetric than the measured one: its cell's shape differs by strains of up to 2.3%, and its atoms are displaced by up to 0.23 Å."], "notes_on_the_results": {"notes": ["Relaxed CaCl₂: space group P4_2/mnm, 6 atoms in the primitive cell, 30.51 Å³ per atom, 2.01 g/cm³", "The crystal began in space group Pnnm with 6 atoms in the primitive cell, and ended within 0.03 Å of this higher symmetry.", "Neighbours: Ca has 6 Cl (4 at 2.79 and 2 at 2.83 Å) [CaCl₆ octahedron, angles 81 to 99°]. Cl has 3 Ca (2 at 2.79 and 1 at 2.83 Å).", "Formation energy: −2.366 eV per atom, from fcc Ca (space group Fm-3m) and Cl₂ molecules.", "Magnetism: no moments survive from a start with parallel spins.", "Band gap (revPBE): 5.44 eV, direct, at Γ."]}, "run_times": {"this_calculation": ["revPBE single point (6 atoms, 54 k-points, spin-polarised): 4 s on 4 vCPUs (Intel Xeon).", "revPBE relaxation, 3 runs (6 atoms): from 3 s (54 k-points, 2 steps) to 12 s (192 k-points, 5 steps) on 4 vCPUs, summing to 20 s.", "revPBE single point with band energies, 2 runs (6 atoms, 54 k-points): 4 s (bands at 14 k-points) and 6 s (bands at 93 k-points) on 4 vCPUs.", "Together these used 2.3 vCPU-minutes."]}}